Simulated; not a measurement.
{"formula": "Rb2Au2ZrTe4", "space_group": "C222", "property": "effective masses", "method": {"name": "r²SCAN+rVV10 without spin–orbit coupling or phonons, as the bare bands' conductivity masses, averaged over each edge's carriers at 300 K", "program": "The DFT code and BoltzTraP2 26.3.1", "known_error": "In our tests against HSE06 with spin–orbit coupling, r²SCAN's mean masses were 8% off for the electrons of 12 semiconductors and 13% off for the holes of nine, which were mostly too light."}, "notes": ["A carrier's mass is the harmonic mean over directions.", "The distance to the next band is the least at one k-point, among the states within 0.1 eV of the edge.", "Coordinates of k are in the reciprocal axes of the conventional cell.", "The remaining notes are on the crystal's structure and ground state.", "The gap in r²SCAN+rVV10 is typically 20 to 30% too narrow, by our tests."], "caution": "Some of these results are doubtful; see the notes after them.", "values": {"electron_mass_mₑ": 0.56, "electron_masses_by_direction_mₑ": {"along a": 0.37, "along c": 0.49, "along b": 1.5}, "electron_density_of_states_mass_mₑ": 0.69, "effective_density_of_conduction_states_at_300_K_per_cm3": 1.4e+19, "conduction_bottom_at": "Γ", "distance_to_the_next_conduction_band_eV": 0.52, "hole_mass_mₑ": 0.8, "hole_masses_by_direction_mₑ": {"along b": 0.41, "along a": 1.1, "along c": 2.7}, "hole_density_of_states_mass_mₑ": 0.99, "effective_density_of_valence_states_at_300_K_per_cm3": 2.5e+19, "valence_top_at": "zone-boundary point k = (0, 0, 0.5)", "distance_to_the_next_valence_band_eV": 0.56}, "structure": {"cell": {"a": 6.363, "b": 14.767, "c": 6.357}, "sites": [["Rb", "4k", 0.25, 0.25, 0.2529], ["Au", "2a", 0, 0, 0], ["Au", "2c", 0.5, 0, 0.5], ["Zr", "2b", 0, 0.5, 0], ["Te", "8l", 0.2496, 0.39, 0.7509]], "relaxed_in": "r²SCAN+rVV10", "starting_structure": "a calculated one from the Open Quantum Materials Database"}, "ground_state": {"method": "r²SCAN+rVV10", "program": "dft", "energy_above_hull_meV_per_atom": 3, "magnetic_order": "none"}, "notes_on_the_results": {"notes": ["HSE06 puts the conduction bottom at zone-boundary point k = (0, 1, 0), so the electrons' masses may differ from these."]}, "run_times": {"this_property": ["r²SCAN+rVV10 single point with band energies (9 atoms, 36 k-points, bands at 42 k-points): 24 s on 4 vCPUs (AMD EPYC).", "r²SCAN+rVV10 single point with band energies, 5 runs (9 atoms, 36 k-points): from 16 s (bands at 254 k-points) to 51 s (bands at 320 k-points) on 16 vCPUs, summing to 2.1 min.", "BoltzTraP2, band interpolation and Boltzmann transport (9 atoms, 5 bands, 611 irreducible k-points): 14 s on 4 vCPUs (Intel Xeon).", "Together these used 37 vCPU-minutes."]}}